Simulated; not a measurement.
{"formula": "Mg2PdSi2", "space_group": "P4/mbm", "property": "electric field gradients and quadrupole couplings", "method": {"name": "r²SCAN", "program": "our DFT code", "known_error": "In our tests on 74 crystals, 83 quadrupole couplings of various elements lay typically 10% from the measured ones, and within 25% four times in five, though small ones can be far off."}, "notes": ["The gradients are for atoms at rest. Vzz is the tensor's principal value of largest size. A coupling is the size of eQVzz/h, for the isotope's tabulated quadrupole moment Q (Stone, IAEA, INDC(NDS)-0833, 2021).", "The gradient at Pd is what is left of large parts that cancel. In our repeats of gradients over 0.3 × 10²¹ V/m² that passed our other checks, our DFT code's and VASP's sizes differed by over a quarter at 3 of 36 sites of Pd and 12 of 55 of Pt."], "caution": "Some of these results are doubtful; see the notes after them.", "structure": {"cell": {"a": 6.299, "c": 4.217}, "sites": [["Mg", "4g", 0.1746, 0.6746, 0], ["Pd", "2b", 0, 0, 0.5], ["Si", "4h", 0.3659, 0.8659, 0.5]], "relaxed_in": "r²SCAN", "starting_structure": "a calculated one from the Alexandria database"}, "values": {"sites": {"Mg": {"Vzz_1e21_V_per_m2": 0.54, "asymmetry": 0.1, "Vzz_axis": "at right angles to c", "isotope": "25Mg", "quadrupole_coupling_size_MHz": 2.61, "highest_NQR_line_MHz": 0.781}, "Pd": {"Vzz_1e21_V_per_m2": 4.57, "asymmetry": 0.0, "isotope": "105Pd", "quadrupole_coupling_size_MHz": 73.0, "highest_NQR_line_MHz": 21.9}, "Si": {"Vzz_1e21_V_per_m2": 0.8, "asymmetry": 0.58}}}, "ground_state": {"method": "r²SCAN", "program": "our DFT code", "energy_above_hull_meV_per_atom": 43, "magnetic_order": "none"}, "notes_on_the_results": {"notes": ["Among the atoms of Mg, Vzz lies along 2 different directions.", "At Pd and Si, a coarser mesh of k-points may change the gradient by up to a quarter, or by 0.04 × 10²¹ V/m² where it is small.", "The remaining notes are on the crystal's structure and ground state.", "Another structure of this formula, one from OQMD in space group C2/m, lies 22 meV per atom below the crystal."]}, "run_times": {"this_property": ["Our DFT code, r²SCAN single point with electric field gradients (10 atoms, 2,268 k-points): 17 s on 16 vCPUs (Intel Xeon).", "Our DFT code, r²SCAN single point with electric field gradients (10 atoms, 1,078 k-points): 29 s on 4 vCPUs (Intel Xeon).", "Together these used 6.5 vCPU-minutes."]}}